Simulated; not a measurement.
{"formula": "C16H15BrN2O2", "space_group": "P2_1", "property": "electric field gradients and quadrupole couplings", "method": {"name": "r²SCAN+rVV10", "program": "dft", "known_error": "In our tests on 74 crystals, 83 quadrupole couplings of various elements lay typically 10% from the measured ones, and within 25% four times in five, though small ones can be far off."}, "notes": ["The gradients are for atoms at rest. Vzz is the tensor's principal value of largest size. A coupling is the size of eQVzz/h, for the isotope's tabulated quadrupole moment Q (Stone, IAEA, INDC(NDS)-0833, 2021). A site's number counts its element's sites in the structure's order.", "Our tests had no ²H, and no ¹⁴N in a molecule. Where water or a CH₃, NH₃ or NH₄ group turns, a measured coupling is an average, and can be far smaller.", "The remaining notes are on the crystal's structure and ground state.", "In a crystal of molecules, the gap in r²SCAN+rVV10 was typically 35 to 45% narrower than by G₀W₀ in our tests."], "caution": "Some of these results are doubtful; see the notes after them.", "structure": {"cell": {"a": 10.739, "b": 3.835, "c": 16.462, "beta": 92.99}, "sites": [["C", "2a", 0.1191, 0, 0.2733], ["C", "2a", 0.1124, 0.9362, 0.8992], ["C", "2a", 0.1317, 0.8862, 0.9819], ["C", "2a", 0.1478, 0.1836, 0.5128], ["C", "2a", 0.159, 0.0939, 0.595], ["C", "2a", 0.2082, 0.864, 0.8471], ["C", "2a", 0.2442, 0.7496, 0.0154], ["C", "2a", 0.2455, 0.3493, 0.4774], ["C", "2a", 0.2652, 0.7098, 0.1039], ["C", "2a", 0.2707, 0.1683, 0.6423], ["C", "2a", 0.2813, 0.0777, 0.7269], ["C", "2a", 0.3195, 0.7194, 0.8793], ["C", "2a", 0.3368, 0.6607, 0.9623], ["C", "2a", 0.3565, 0.427, 0.5218], ["C", "2a", 0.3672, 0.3359, 0.6027], ["C", "2a", 0.3777, 0.5208, 0.138], ["H", "2a", 0.0268, 0.9063, 0.2525], ["H", "2a", 0.0249, 0.0428, 0.8743], ["H", "2a", 0.0594, 0.9545, 0.0224], ["H", "2a", 0.0619, 0.1254, 0.4781], ["H", "2a", 0.0887, 0.9064, 0.6886], ["H", "2a", 0.1254, 0.2814, 0.2644], ["H", "2a", 0.1368, 0.9338, 0.3372], ["H", "2a", 0.2364, 0.423, 0.4138], ["H", "2a", 0.37, 0.1334, 0.7597], ["H", "2a", 0.3632, 0.4259, 0.1991], ["H", "2a", 0.3919, 0.6508, 0.8387], ["H", "2a", 0.4002, 0.3029, 0.099], ["H", "2a", 0.4239, 0.5458, 0.9855], ["H", "2a", 0.4316, 0.5596, 0.4932], ["H", "2a", 0.4586, 0.6953, 0.1416], ["O", "2a", 0.0635, 0.9381, 0.6289], ["O", "2a", 0.2139, 0.827, 0.2307], ["N", "2a", 0.1853, 0.862, 0.1476], ["N", "2a", 0.1898, 0.9439, 0.7644], ["Br", "2a", 0.4804, 0.9484, 0.3381]], "relaxed_in": "r²SCAN+rVV10", "starting_structure": "a measured one from the Crystallography Open Database"}, "values": {"sites": {"C1": {"Vzz_1e21_V_per_m2": 4.44, "asymmetry": 0.04}, "C2": {"Vzz_1e21_V_per_m2": 2.89, "asymmetry": 0.21}, "C3": {"Vzz_1e21_V_per_m2": 3.17, "asymmetry": 0.15}, "C4": {"Vzz_1e21_V_per_m2": 2.12, "asymmetry": 0.29}, "C5": {"Vzz_1e21_V_per_m2": -3.39, "asymmetry": 0.34}, "C6": {"Vzz_1e21_V_per_m2": -2.69, "asymmetry": 0.56}, "C7": {"Vzz_1e21_V_per_m2": 2.35, "asymmetry": 0.5}, "C8": {"Vzz_1e21_V_per_m2": 3.43, "asymmetry": 0.12}, "C9": {"Vzz_1e21_V_per_m2": 2.45, "asymmetry": 0.2}, "C10": {"Vzz_1e21_V_per_m2": 0.91, "asymmetry": 0.18}, "C11": {"Vzz_1e21_V_per_m2": 3.54, "asymmetry": 0.26}, "C12": {"Vzz_1e21_V_per_m2": 2.29, "asymmetry": 0.26}, "C13": {"Vzz_1e21_V_per_m2": 2.7, "asymmetry": 0.17}, "C14": {"Vzz_1e21_V_per_m2": 1.96, "asymmetry": 0.26}, "C15": {"Vzz_1e21_V_per_m2": -3.49, "asymmetry": 0.62}, "C16": {"Vzz_1e21_V_per_m2": -0.87, "asymmetry": 0.78}, "H1": {"Vzz_1e21_V_per_m2": 2.7, "asymmetry": 0.1, "isotope": "2H", "quadrupole_coupling_size_MHz": 0.187, "highest_NQR_line_MHz": 0.144}, "H2": {"Vzz_1e21_V_per_m2": 2.8, "asymmetry": 0.07, "isotope": "2H", "quadrupole_coupling_size_MHz": 0.194, "highest_NQR_line_MHz": 0.149}, "H3": {"Vzz_1e21_V_per_m2": 2.85, "asymmetry": 0.04, "isotope": "2H", "quadrupole_coupling_size_MHz": 0.197, "highest_NQR_line_MHz": 0.15}, "H4": {"Vzz_1e21_V_per_m2": 2.85, "asymmetry": 0.06, "isotope": "2H", "quadrupole_coupling_size_MHz": 0.197, "highest_NQR_line_MHz": 0.151}, "H5": {"Vzz_1e21_V_per_m2": 2.21, "asymmetry": 0.26, "isotope": "2H", "quadrupole_coupling_size_MHz": 0.153, "highest_NQR_line_MHz": 0.125}, "H6": {"Vzz_1e21_V_per_m2": 2.69, "asymmetry": 0.08, "isotope": "2H", "quadrupole_coupling_size_MHz": 0.186, "highest_NQR_line_MHz": 0.143}, "H7": {"Vzz_1e21_V_per_m2": 2.78, "asymmetry": 0.09, "isotope": "2H", "quadrupole_coupling_size_MHz": 0.192, "highest_NQR_line_MHz": 0.148}, "H8": {"Vzz_1e21_V_per_m2": 2.87, "asymmetry": 0.04, "isotope": "2H", "quadrupole_coupling_size_MHz": 0.198, "highest_NQR_line_MHz": 0.151}, "H9": {"Vzz_1e21_V_per_m2": 2.66, "asymmetry": 0.06, "isotope": "2H", "quadrupole_coupling_size_MHz": 0.184, "highest_NQR_line_MHz": 0.141}, "H10": {"Vzz_1e21_V_per_m2": 2.81, "asymmetry": 0.03, "isotope": "2H", "quadrupole_coupling_size_MHz": 0.194, "highest_NQR_line_MHz": 0.147}, "H11": {"Vzz_1e21_V_per_m2": 2.88, "asymmetry": 0.07, "isotope": "2H", "quadrupole_coupling_size_MHz": 0.199, "highest_NQR_line_MHz": 0.153}, "H12": {"Vzz_1e21_V_per_m2": 2.85, "asymmetry": 0.03, "isotope": "2H", "quadrupole_coupling_size_MHz": 0.197, "highest_NQR_line_MHz": 0.149}, "H13": {"Vzz_1e21_V_per_m2": 2.88, "asymmetry": 0.07, "isotope": "2H", "quadrupole_coupling_size_MHz": 0.199, "highest_NQR_line_MHz": 0.153}, "H14": {"Vzz_1e21_V_per_m2": 2.9, "asymmetry": 0.08, "isotope": "2H", "quadrupole_coupling_size_MHz": 0.201, "highest_NQR_line_MHz": 0.154}, "H15": {"Vzz_1e21_V_per_m2": 2.8, "asymmetry": 0.03, "isotope": "2H", "quadrupole_coupling_size_MHz": 0.193, "highest_NQR_line_MHz": 0.146}, "O1": {"Vzz_1e21_V_per_m2": 13.3, "asymmetry": 0.42, "isotope": "17O", "quadrupole_coupling_size_MHz": 8.23, "highest_NQR_line_MHz": 2.39}, "O2": {"Vzz_1e21_V_per_m2": 19.7, "asymmetry": 0.93, "isotope": "17O", "quadrupole_coupling_size_MHz": 12.2, "highest_NQR_line_MHz": 3.27}, "N1": {"Vzz_1e21_V_per_m2": -11.0, "asymmetry": 0.79, "isotope": "14N", "quadrupole_coupling_size_MHz": 5.42, "highest_NQR_line_MHz": 5.13}, "N2": {"Vzz_1e21_V_per_m2": -7.23, "asymmetry": 0.04, "isotope": "14N", "quadrupole_coupling_size_MHz": 3.57, "highest_NQR_line_MHz": 2.72}, "Br": {"Vzz_1e21_V_per_m2": 74.2, "asymmetry": 0.12, "Vzz_axis": "towards a neighbouring C", "isotope": "79Br", "quadrupole_coupling_size_MHz": 554, "highest_NQR_line_MHz": 278}}}, "ground_state": {"method": "r²SCAN+rVV10", "program": "dft", "energy_above_hull_meV_per_atom": 285, "magnetic_order": "none"}, "notes_on_the_results": {"notes": ["Among the atoms of Br, Vzz lies along 2 different directions.", "By Löwdin's projections, Br's p orbital along the axis of Vzz holds 1.21 electrons, and the two across it 1.94 each on average. These counts move charge from anions to cations, so they compare only between sites with like neighbours, and to about 0.03 electron. In our tests such counts followed large changes of a gradient, but not always those of about 10%.", "Where the asymmetry is near 1, Vzz's sign and axis say little.", "The remaining notes are on the crystal's structure and ground state.", "Its volume ends 5% smaller than in the measured structure from which it began. The calculation leaves out thermal and zero-point expansion."]}, "run_times": {"this_property": ["r²SCAN+rVV10 single point with electric field gradients (72 atoms, 60 k-points): 31 s on 16 vCPUs (Intel Xeon).", "r²SCAN+rVV10 single point (72 atoms, 60 k-points): 55 s on 16 vCPUs (AMD EPYC).", "Together these used 23 vCPU-minutes."]}}